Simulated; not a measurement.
{"material": "amorphous Al₂O₃ on Si₃Ge", "family": "amorphous insulators on silicon, germanium and other cubic channels", "design": {"channel": "Si3Ge", "host": "Al", "guest": null, "share": 0.2, "nitrogen": 0}, "what": "band alignment of amorphous Al₂O₃ and Si₃Ge(001), as the mean of 10 stacks", "method": "A stack is periodic, with two abrupt interfaces on Si₃Ge(001), and has no native oxide, interlayer or hydrogen. No fixed charge is added. The insulator has just enough extra anions to take the electrons of the faces' cut bonds. The channel is an unstrained, ordered cell of eight atoms, and not a random alloy. The insulator was melted and quenched between the faces by the learned potential PET-MAD, with every mass set to 25 u, under restraints that keep the channel whole, its back bonds free of anions, the anions apart and the film unpolarised. Then r²SCAN relaxed it for up to about eight steps at one k-point, with the channel's inner planes held, and lined up the two sides by the potentials at their atoms. The insulator's edges are medians over 6 cells of the glass alone, which PET-MAD quenched and r²SCAN relaxed. They are from PBE0 with 1/ε∞ of exact exchange, in one snapshot of PET-MAD's zero-point and 300 K vibrations. The channel's edges are HSE06's at r²SCAN's lattice, with the valence edge raised as spin–orbit coupling raises r²SCAN's. The code is our DFT code, but for the channel's lattice and spin–orbit shift and the glass's ε∞, which are VASP's. VASP is version 6.6.1, in our patched build r9 for the channel, and our patched build r10 for the permittivity. Stacks and cells of the glass are tested by their structures, with limits of our own, and those that fail are left out of the means. A stack fails if no chain of bonds leads through its insulator, if it holds a molecule of N₂, or if it partly crystallised. A cell of the glass fails for either of the last two reasons, and also counts as partly crystallised if neighbouring cations' bond-order vectors q₆ overlap by over 0.5 on average. One with a bond between two anions is also run in r²SCAN on 2×2×2 k-points, and fails unless it has a gap of at least 0.5 eV there. Any that fail several tests are counted under only one. The method's own check against measurements was made without these tests. PET-MAD gives forces in two ways, as the gradient of its energy and by a quicker direct prediction, which needn't agree with it. The glass alone was quenched with the gradient. The stacks, and the glasses in the method's own check against measurements, were quenched with the direct forces. On average, the middles of the stacks' films are 93% as dense as the glass. The optical permittivity is from r²SCAN in VASP.", "check_against_measurements": {"summary": "This method failed its check, against internal photoemission from one group on 12 channels and photoemission from seven groups on silicon. Between channels, a change in the insulator's conduction edge over the channel's valence edge was 0.68 eV off (root mean square), where 0.5 was allowed and predicting no change gives 0.70. A change of insulator was 0.69 eV off for electrons, against 0.64, and 0.87 for holes, against 0.92. Without silica, both were about twice as far off as predicting no change. Against internal photoemission, the conduction edges of insulators other than silica lay 0.5 eV too low on silicon, on average, and 0.5 eV too high on germanium. Barriers for holes were 0.7 eV too high on average, and Al₂O₃'s and HfO₂'s on silicon 0.9 to 2.3 eV too high. Nine of the alloy channels weren't compared, SiGe among them. The channel's gap, which the barrier for electrons subtracts, is unchecked, as are the density, the permittivity and the bonds.", "properties": {}}, "caveats": ["The potential feels no long-range field, and it sets where the ions near the interface end up, and so the interface's dipole. Melting eight pairs again in r²SCAN moved their mean barriers by up to 0.7 eV, and the standard errors leave that out.", "A stack has a gap if r²SCAN gives it over 0.3 eV at its one k-point. The others are averaged in, and the mean is unsound if they are the majority.", "By our own rule, a cell is partly crystallised if its cations' strongest Bragg peak is over half a perfect crystal's. Glassy ones have 0.15 to 0.4 of it, and some lie between.", "The hybrid's gaps of these glasses can miss those of real films by about 2 eV either way. Silica's is 9.9 eV against a measured 8.9 (Afanas'ev and Stesmans, 2000)."], "against_photoemission": "This very pair wasn't compared. In the check's Al₂O₃ on Si, the insulator's conduction edge over the channel's valence edge is 1.37 eV below the median of 4 series of measurements (whose values span 0.6 eV), and the barrier for holes is 1.87 eV above the median of 6 series of measurements (whose values span 1.0 eV). This design may miss by another amount.", "percent_of_stacks_with_a_gap": 90.0, "channel_gap_ev": 0.915, "values": {"electron_barrier_ev": null, "hole_barrier_ev": null, "insulator_gap_ev": 7.017, "density_g_cm3": 3.015, "optical_permittivity": 2.713}, "standard_errors_of_sampling": {"electron_barrier_ev": 0.164, "hole_barrier_ev": 0.182, "insulator_gap_ev": 0.082, "density_g_cm3": 0.067, "optical_permittivity": 0.039}, "standard_deviation_between_stacks_ev": 0.518, "with_the_glass_edges_from": {"r2scan": {"electron_barrier_ev": null, "hole_barrier_ev": null}, "hse06": {"electron_barrier_ev": null, "hole_barrier_ev": null}, "dielectric_dependent_pbe0_at_rest": {"electron_barrier_ev": null, "hole_barrier_ev": null}}, "tests_of_the_structures": {"stacks": {"calculated": 10, "passed": 10}, "cells_of_the_glass": {"calculated": 6, "passed": 6}}, "definitions": "The barrier for holes is the channel's valence edge less the insulator's, and that for electrons is the insulator's conduction edge less the channel's. By our own rule, the glass's valence edge passes over one filled level for every 20 anions, which in oxides usually puts it 0.2 to 0.7 eV under the highest, and with nitrogen can put it further. Its conduction edge passes over up to as many empty levels that are spread over fewer than ten atoms.", "notes_on_the_results": {"why_null": "On silicon, melts by this potential put the conduction edges of Al₂O₃, AlN and ZrO₂ 0.9 to 1.7 eV below those from internal photoemission. Si₃Ge wasn't compared, but its faces are mostly silicon, so its barriers are left null too where the cations are mostly Al or mostly Zr."}, "run_times": ["r²SCAN and HSE06 on the channel's crystal in our DFT code (8 atoms): 120 s on 16 vCPUs (Intel Xeon).", "melt and quench of the insulator on the channel with PET-MAD, 10 runs (244 atoms): 630 to 5,012 s each on 16 vCPUs (AMD EPYC, Intel Xeon).", "r²SCAN relaxation of the stack in our DFT code, 10 runs (244 atoms): 83 to 312 s each on 16 vCPUs (AMD EPYC, Intel Xeon).", "melt, quench and vibrations of the glass with PET-MAD, on its energy's gradient, 6 runs (125 atoms): 4,815 to 4,886 s each on 4 vCPUs (AMD EPYC).", "r²SCAN relaxation of the glass in our DFT code, 6 runs (125 atoms): 53 to 286 s each on 16 vCPUs (AMD EPYC).", "levels of the glass in our DFT code, once with HSE06 and twice with dielectric-dependent PBE0, 6 runs (125 atoms): 140 to 307 s each on 16 vCPUs (AMD EPYC, Intel Xeon)."]}